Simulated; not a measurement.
{"formula": "BaNbVO6", "space_group": "P3", "property": "Bader charges", "method": {"name": "r²SCAN, with Bader's analysis of the density", "program": "our DFT code", "known_error": "In our tests on over 100 crystals, our DFT code's and VASP's mean charges of an element differed by 0.01 e in the median, and by about 0.3 e at most, in perchlorates, where our DFT code's match a calculation with all the electrons."}, "notes": ["Sites are numbered by element in the order of the structure's list, and are given only where an element's atoms differ by 0.05 e or more.", "A Bader charge is not an oxidation state: in a salt it's usually smaller, and in an alloy it also counts how the atoms share the space.", "Our own script averages the atoms' charges, and gives any maximum of the density on a bond between two like atoms of a non-metal or metalloid to those atoms.", "The remaining notes are on the crystal's structure and ground state.", "In our tests on thirteen oxides of pentavalent V, the gap in r²SCAN was from 13% narrower than the measured one to 30% wider, and more often wider."], "structure": {"cell": {"a": 5.203, "c": 5.691}, "sites": [["Ba", "1a", 0, 0, 0], ["Nb", "1b", "1/3", "2/3", 0.4543], ["V", "1c", "2/3", "1/3", 0.5493], ["O", "3d", 0.3961, 0.0156, 0.3083], ["O", "3d", 0.4084, 0.397, 0.6957]], "relaxed_in": "r²SCAN", "starting_structure": "a calculated one from the Alexandria database"}, "values": {"mean_charges_e": {"Ba": 1.71, "Nb": 2.79, "V": 2.34, "O": -1.14}, "charges_of_unlike_sites_e": {"O1": -1.18, "O2": -1.1}, "mean_basin_volumes_Å3": {"Ba": 25.3, "Nb": 9.4, "V": 6.4, "O": 15.4}}, "ground_state": {"method": "r²SCAN", "program": "our DFT code", "energy_above_hull_meV_per_atom": 58, "magnetic_order": "none"}, "run_times": {"this_property": ["Our DFT code, r²SCAN single point with Bader charges (9 atoms, 7×7×7 k-mesh): 15 s on 4 vCPUs (AMD EPYC)."]}}